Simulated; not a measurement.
{"formula": "Cr3BO6", "space_group": "Pnma", "property": "altermagnetism and spin splitting", "method": {"name": "r²SCAN+U (U = 1 eV on Cr)", "program": "dft", "known_error": "Its classing of a given order agreed with a second analysis for all 137 antiferromagnets in our tests, so it is as sure as the calculated order and structure."}, "notes": ["These values belong to the calculated collinear order, which may well not be the real one, and another order would have others.", "The remaining notes are on the crystal's structure and ground state.", "In our tests on oxides, the gap in r²SCAN with a U missed measured ones by 0.5 eV on average, and was about as often too wide as too narrow.", "r²SCAN+U can choose the wrong magnetic order, or give one to a crystal that really has none."], "caution": "The crystal's structure or ground state is in some doubt; see the notes after the results.", "values": {"is_altermagnet": false, "largest_spin_moment_within_a_sphere_μB": 2.34, "best_other_order_less_best_altermagnet_meV_per_magnetic_atom": -0.2}, "structure": {"cell": {"a": 9.891, "b": 8.406, "c": 4.426}, "sites": [["Cr", "4c", 0.0954, 0.25, 0.0228], ["Cr", "8d", 0.1282, 0.5695, 0.5016], ["B", "4c", 0.2787, 0.25, 0.5793], ["O", "4c", 0.2769, 0.25, 0.2535], ["O", "4c", 0.4186, 0.25, 0.7162], ["O", "8d", 0.0326, 0.0815, 0.2664], ["O", "8d", 0.2112, 0.1098, 0.7278]], "relaxed_in": "r²SCAN+U (U = 1 eV on Cr)", "starting_structure": "a measured one from the Crystallography Open Database"}, "ground_state": {"method": "r²SCAN+U", "program": "dft", "energy_above_hull_meV_per_atom": 21, "magnetic_order": "antiferromagnetic", "kind_of_order_is_decided_in_this_method": false}, "notes_on_the_results": {"notes": ["In the calculated order, spins are opposed in all of the Cr2–Cr2 pairs at 2.79 Å and in all at 3.03 Å. An element's sites are numbered as they come in the structure. The real crystal's pattern can be another.", "It isn't an altermagnet, since an inversion takes one spin's atoms to the other's, which makes the two spins' bands the same at every k-point. Of the orders that were searched, the best altermagnet lies within 0.5 meV per Cr of it, which is too close to rank.", "The remaining notes are on the crystal's structure and ground state.", "The magnetic order is undecided, since the lowest states are too close to rank with confidence.", "The gap depends on the order: in r²SCAN+U and on the same k-points, another state, with a net moment of 3.0 μB per formula unit, has a gap that is 0.14 eV narrower.", "In its magnetic order, a distortion shifts atoms by up to 0.01 Å, which is averaged out in the structure that is given."]}}